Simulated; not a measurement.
{"formula": "LaAu11Ga", "space_group": "C2/m", "property": "Mössbauer parameters", "of": {"nucleus": "197Au"}, "method": {"name": "r²SCAN", "program": "dft", "known_error": "Those of linear gold(I) were 11 to 38% too small, and those of square-planar gold(III) up to 1.9 mm/s off, most of all where the measured one is near zero."}, "notes": ["Spin–orbit coupling is left out, which can move the gradients at and beside Au. In our tests it moved some heavy elements' by next to nothing, and Bi's in Bi₂Se₃ by over half.", "Where the asymmetry is near 1, the signs and Vzz's axis say little."], "values": {"sites": {"Au1": {"isomer_shift_mm_per_s": null, "quadrupole_splitting_mm_per_s": -1.47, "Vzz_1e21_V_per_m2": -12.9, "asymmetry": 0.7, "Vzz_axis": "along b"}, "Au2": {"isomer_shift_mm_per_s": null, "quadrupole_splitting_mm_per_s": 2.2, "Vzz_1e21_V_per_m2": 18.9, "asymmetry": 0.77, "Vzz_axis": "at 67° to its shortest bond (to Au)"}, "Au3": {"isomer_shift_mm_per_s": null, "quadrupole_splitting_mm_per_s": -1.76, "Vzz_1e21_V_per_m2": -16.5, "asymmetry": 0.17, "Vzz_axis": "at 35° to its shortest bond (to Ga)"}, "Au4": {"isomer_shift_mm_per_s": null, "quadrupole_splitting_mm_per_s": -1.61, "Vzz_1e21_V_per_m2": -13.5, "asymmetry": 0.89, "Vzz_axis": "at 23° to its shortest bond (to Au)"}}}, "structure": {"cell": {"a": 5.498, "b": 13.278, "c": 7.112, "beta": 106.89}, "sites": [["La", "2a", 0, 0, 0], ["Au", "2c", 0, 0, 0.5], ["Au", "4e", 0.25, 0.25, 0], ["Au", "8j", 0.0708, 0.3947, 0.2197], ["Au", "8j", 0.1359, 0.1776, 0.348], ["Ga", "2d", 0, 0.5, 0.5]], "relaxed_in": "r²SCAN", "starting_structure": "a calculated one from the Alexandria database"}, "ground_state": {"method": "r²SCAN", "program": "dft", "energy_above_hull_meV_per_atom": 20, "magnetic_order": "none"}, "notes_on_the_results": {"notes": ["The parameters are for atoms at rest. Velocities are for the γ ray of 77.3 keV. The splitting has the sign of eQVzz, for the ground level's tabulated quadrupole moment Q of +547 mb (Stone, IAEA, INDC(NDS)-0833, 2021). A site's number counts its element's sites in the structure's order.", "At Au1 the isomer shift comes out as +0.70 mm/s.", "At Au2 the isomer shift comes out as +0.32 mm/s.", "At Au3 the isomer shift comes out as +1.25 mm/s.", "At Au4 the isomer shift comes out as +0.56 mm/s.", "By Löwdin's projections in the DFT code, Au2's d orbitals hold 9.73 electrons, and dxy + dx²−y² − (dxz + dyz)/2 − dz² is 0.00, with z along the axis of Vzz; Au3's d orbitals hold 9.70 electrons, and dxy + dx²−y² − (dxz + dyz)/2 − dz² is +0.04, with z along the axis of Vzz; Au4's d orbitals hold 9.76 electrons, and dxy + dx²−y² − (dxz + dyz)/2 − dz² is +0.01, with z along the axis of Vzz. These counts move charge from anions to cations, so they compare only between sites with like neighbours, and to about 0.03 electron. A positive imbalance makes Vzz more positive, but uneven p orbitals, which aren't counted, often outweigh it.", "The isomer shift is against a source in Pt, from the density at the nucleus by a straight line that is fitted to the measured shifts of 12 sites. It misses those by nearly a fifth of their range, so the shift isn't given as a value."]}, "run_times": {"this_property": ["r²SCAN single point with electric field gradients (13 atoms, 756 k-points): 92 s on 16 vCPUs (Intel Xeon).", "r²SCAN single point with electric field gradients on a coarser k-mesh as a check (13 atoms, 420 k-points): 2.5 min on 4 vCPUs (Intel Xeon).", "r²SCAN single point (13 atoms, 420 k-points): 33 s on 16 vCPUs (AMD EPYC).", "Together these used 43 vCPU-minutes."]}}